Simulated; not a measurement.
{"formula": "Rh2Se", "space_group": "Cmcm", "property": "Bader charges", "method": {"name": "r²SCAN+rVV10, with Bader's analysis of the density", "program": "our DFT code", "known_error": "In our tests on over 100 crystals, our DFT code's and VASP's mean charges of an element differed by 0.01 e in the median, and by about 0.3 e at most, in perchlorates, where our DFT code's match a calculation with all the electrons."}, "notes": ["Sites are numbered by element in the order of the structure's list, and are given only where an element's atoms differ by 0.05 e or more.", "A Bader charge is not an oxidation state: in a salt it's usually smaller, and in an alloy it also counts how the atoms share the space.", "Our own script averages the atoms' charges, and gives any maximum of the density on a bond between two like atoms of a non-metal or metalloid to those atoms.", "Electrons between the atoms, as in an electride, count as an atom's unless the density has a maximum there."], "structure": {"cell": {"a": 3.713, "b": 14.761, "c": 3.949}, "sites": [["Rh", "4c", 0, 0.0605, 0.25], ["Rh", "4c", 0, 0.4299, 0.25], ["Se", "4c", 0, 0.6657, 0.25]], "relaxed_in": "r²SCAN+rVV10", "starting_structure": "a calculated one from the Alexandria database"}, "values": {"mean_charges_e": {"Rh": 0.05, "Se": -0.09}, "charges_of_unlike_sites_e": {"Rh1": 0.07, "Rh2": 0.02}, "mean_basin_volumes_Å3": {"Rh": 15.4, "Se": 23.2}}, "ground_state": {"method": "r²SCAN+rVV10", "program": "our DFT code", "energy_above_hull_meV_per_atom": 73, "magnetic_order": "none"}, "run_times": {"this_property": ["Our DFT code, r²SCAN+rVV10 single point with Bader charges (6 atoms, 972 k-points): 31 s on 4 vCPUs (AMD EPYC)."]}}